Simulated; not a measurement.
{"formula": "Ba2GeO4", "space_group": "Pnma", "property": "relaxed structure and formation energy", "method": {"name": "r²SCAN", "program": "dft", "known_error": "On oxides and halides in our tests, it missed measured formation enthalpies by 0.07 eV per atom and volumes by 1% on average. Its competing phases and elements may have used any of our builds. Put on one zero, their energies agreed within 0.13 meV per atom in nine of ten, but about one magnetic run in fifty ended in another state."}, "notes": ["A learned potential took the relaxation's first steps, and DFT finished it. No distortion of lower symmetry was looked for, except any that an order of spins or orbitals brings, so the crystal may be unstable against one.", "The hull is built from a list of measured and predicted phases of these elements, in the same method. Most of those were relaxed by a learned potential and then loosely by DFT, which in a few left the potential's cell as it was.", "A label such as Ba1 counts that element's sites, in the structure's order.", "The formation energy is relative to bcc Ba, diamond Ge and O₂ molecules.", "The gap in r²SCAN is typically 20 to 30% too narrow, by our tests."], "structure": {"cell": {"a": 12.64, "b": 7.823, "c": 5.587}, "sites": [["Ba", "4a", 0, 0, 0], ["Ba", "4c", 0.2154, 0.25, 0.4849], ["Ge", "4c", 0.3997, 0.25, 0.9343], ["O", "4c", 0.0299, 0.25, 0.6899], ["O", "4c", 0.4065, 0.25, 0.2483], ["O", "8d", 0.1647, 0.5687, 0.311]], "relaxed_in": "r²SCAN", "before_relaxation": {"source": "a calculated one from the Materials Project", "space_group": "Pnma", "cell": {"a": 12.822, "b": 7.858, "c": 5.684}, "sites": [["Ba", "4a", 0, 0, 0], ["Ba", "4c", 0.2156, 0.25, 0.4857], ["Ge", "4c", 0.4003, 0.25, 0.9292], ["O", "4c", 0.0307, 0.25, 0.691], ["O", "4c", 0.4051, 0.25, 0.2422], ["O", "8d", 0.1634, 0.5678, 0.3035]]}}, "values": {"formation_energy_eV_per_atom": -2.645, "energy_above_hull_meV_per_atom": 72, "cohesive_energy_eV_per_atom": 5.4, "band_gap_eV": 3.5, "gap_is_direct": true, "least_direct_gap_eV": 3.5, "density_g_per_cm3": 4.95, "volume_Å3_per_atom": 19.73, "magnetic_order": "none", "dimensions_of_bonding": 3, "is_polar": false, "nearest_neighbours_Å": {"Ge–O": 1.76, "Ba–O": 2.61}, "neighbours": {"Ba1": "6 O (2 at 2.64, 2 at 2.68 and 2 at 2.76 Å)", "Ba2": "6 O (1 at 2.61, 3 at 2.75 and 2 at 2.76 Å)", "Ge": "4 O (1 at 1.76, 2 at 1.77 and 1 at 1.79 Å) [GeO₄ tetrahedron, angles 106 to 114°]", "O1": "1 Ge at 1.79 Å and 3 Ba (1 at 2.61 and 2 at 2.64 Å)", "O2": "1 Ge at 1.76 Å and 3 Ba (2 at 2.68 and 1 at 2.75 Å)", "O3": "1 Ge at 1.77 Å and 3 Ba (1 at 2.75 and 2 at 2.76 Å)"}, "shortest_distances_of_other_pairs_Å": {"Ba–Ge": 3.36, "Ba–Ba": 3.91}, "lowest_mixture_of_other_formulas": [{"formula": "Ba3GeO5", "space_group": "P4/ncc", "share_of_atoms": 0.643, "formation_energy_eV_per_atom": -2.738, "structure_is_from": "the Materials Project"}, {"formula": "BaGeO3", "space_group": "C2/c", "share_of_atoms": 0.357, "formation_energy_eV_per_atom": -2.502, "structure_is_from": "OQMD"}], "energy_above_that_mixture_meV_per_atom": 8}, "measured": ["Measured: density 5.71 g/cm³ (orthorhombic)."], "notes_on_the_results": {"notes": ["Through its 6 O, Ba1 shares edges with 4 Ba and 2 Ge, and corners with 4 Ba (Ba–O–Ba 103 to 115°) and 2 Ge. Through its 6 O, Ba2 shares edges with 2 Ba and 1 Ge, and corners with 8 Ba (Ba–O–Ba 103 to 125°) and 4 Ge. Through its 4 O, Ge shares edges with 3 Ba, and corners with 6 Ba.", "The crystal lies 72 meV per atom above another structure of this formula, one from the Materials Project in space group P2_1/c. That structure has a formation energy of −2.717 eV per atom and 17.1 Å³ per atom, and is listed with 28 atoms in its primitive cell. On its own mesh of k-points, that structure's gap is 4.9 eV in r²SCAN.", "No moments survive from a start with parallel spins.", "The band gap is direct, at Γ."]}, "run_times": {"relaxation_and_ground_state": ["The learned potential PET-MAD, first guess at the structure, which DFT may not use (28 atoms): 11 s on 4 vCPUs (Intel Xeon).", "r²SCAN single point (28 atoms, 16 k-points, spin-polarised): 31 s on 4 vCPUs (AMD EPYC).", "r²SCAN single point (28 atoms, 105 k-points): 14 s on 16 vCPUs (AMD EPYC).", "r²SCAN relaxation (28 atoms, 16 k-points, 5 steps): 16 s on 16 vCPUs (AMD EPYC).", "r²SCAN single point with band energies (28 atoms, 16 k-points, bands at 58 k-points): 15 s on 16 vCPUs (AMD EPYC).", "r²SCAN single point with band energies (28 atoms, 16 k-points, bands at 4 k-points): 20 s on 4 vCPUs (AMD EPYC).", "Together these used 16 vCPU-minutes."]}}